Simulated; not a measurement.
{"formula": "Ni2CuAl3", "space_group": "P4/mmm", "property": "surface energy and work function", "of": {"face": "(1 0 0)", "termination": "half a plane of Ni2Cu, with 3 Al at 1.45 Å beneath it as cut"}, "method": {"name": "r²SCAN on a slab", "program": "dft", "known_error": "In our r²SCAN tests, work functions were 0.2 eV too low on average and up to 0.7 (37 faces of 16 crystals), and five elements' mean surface energies within 21% of measurement; compounds' are untested."}, "notes": ["The slab has no spin, so any moment that Ni would take up at the face is left out.", "The surface stress is rough: in our test on one face of a metal, it went from 0.8 to 1.9 N/m with the mesh and the thickness.", "The cut leaves half of one plane on each side, and a face that ends in a whole plane can have very different values.", "The slab is bare and stoichiometric. A learned potential (PET-OMat) chose its cut and starting positions, from which r²SCAN relaxed it. A reconstruction may have been missed, and no other thickness was tried."], "structure": {"cell": {"a": 2.896, "c": 8.65}, "sites": [["Ni", "2g", 0, 0, 0.3361], ["Cu", "1a", 0, 0, 0], ["Al", "1d", 0.5, 0.5, 0.5], ["Al", "2h", 0.5, 0.5, 0.1766]], "relaxed_in": "r²SCAN", "starting_structure": "a calculated one from the Alexandria database", "slab": {"atoms": 60, "thickness_A": 14.5, "surface_cell": {"a": 5.79, "b": 8.65, "gamma": 90.0}}}, "values": {"surface_energy_J_per_m2": 2.26, "work_function_eV": 4.57, "tensile_surface_stress_averaged_over_directions_N_per_m": 2.1, "outer_atoms_move_out_from_slab_middle_A": {"Ni": -0.18, "Cu": -0.14}}, "ground_state": {"method": "r²SCAN", "program": "dft", "energy_above_hull_meV_per_atom": 13, "magnetic_order": "none"}, "notes_on_the_results": {"notes": ["The cut breaks 31.9 Ni–Al (2.47 to 2.49 Å), 16.0 Cu–Al (2.55 Å), 16.0 Ni–Ni (2.90 Å), 12.0 Al–Al (2.90 Å) and 8.0 Cu–Cu (2.90 Å) bonds per nm², for the two new faces together.", "Another cut of this face gives 2.31 J/m², as the mean of its two sides.", "Another cut of this face gives 2.24 J/m²."]}, "run_times": {"this_property": ["The learned potential PET-OMat, first guess at the structure, which DFT may not use (6 atoms): 8 s on 4 vCPUs (AMD EPYC).", "The learned potential PET-OMat, screening and relaxations of candidate slabs, 3 runs (at most 112 atoms): from 24 s (1 face) to 3.5 min (14 faces) on 16 vCPUs (AMD EPYC), summing to 4.9 min.", "r²SCAN relaxation in a fixed cell, 6 runs (cell with vacuum): from 11 s (12 atoms, 169 k-points, 4 steps) to 3.1 min (60 atoms, 39 k-points, 5 steps) on 16 vCPUs, summing to 5.5 min.", "r²SCAN single point, 8 runs: from 12 s (12 atoms, 1,520 k-points) to 2.0 min (60 atoms, 70 k-points, cell with vacuum) on 16 vCPUs (AMD EPYC), summing to 5.9 min.", "r²SCAN single point, 4 runs: from 13 s (6 atoms, 2,888 k-points) to 31 s (6 atoms, 3,136 k-points) on 4 vCPUs (AMD EPYC), summing to 89 s.", "Together these used 4.4 vCPU-hours.", "These runs were for 6 cuts of its faces together."]}}